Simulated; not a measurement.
{"fragment": "CC(O)CC(C)O", "formula": "C5O2", "face": "Mo(321)", "about": "Part of a network of reactions for the thermal atomic layer deposition of Mo on itself. The slab was cut from the crystal at rev-vdW-DF2's lattice (a = 3.149 Å), and is 8.2 Å thick, with its lowest 45% of atoms held. It has narrow (110) terraces, between close-packed steps. In rev-vdW-DF2's tests of this slab with Cl, CO and an adatom, a finer k-mesh than the energies' moved an energy of adsorption by up to 0.02 eV (0.9%), a wider cell (where the site was the same) by 0.010 eV (0.5%), and more held layers by 0.007 eV (0.4%), where the percentages are of those energies' mean size.", "method": "Plane-wave PAW DFT. rev-vdW-DF2 made the structures and vibrations, from starts that learned potentials proposed, and r²SCAN+rVV10, optB88-vdW and RPBE are single points on those structures. optB88-vdW is close kin to rev-vdW-DF2, so their agreement shows little, and RPBE has no dispersion, so it binds large fragments too weakly. A star marks what is adsorbed. Each fragment is alone in its cell on a clean face, where a film that grows is crowded and rough. Energies are electronic, with no zero-point energy unless they say so. The slab is Mo66, with its lowest 30 atoms held, in a cell of 1.11 nm² by 22.5 Å, with a dipole correction. Its k-mesh is 2×2 shifted for structures and 3×3 for energies, which are extrapolated from a Gaussian smearing of 0.2 eV. Each energy had a search for lower electronic states. rev-vdW-DF2's also tested for a magnet, and the other methods have spin only where it found one. Free molecules and solids were relaxed in rev-vdW-DF2 too, in cells and meshes of their own, and each method has one cutoff for them and the slab. Atoms count as bonded within 1.22 times the sum of their covalent radii plus 0.1 Å, and hollows of different stacking aren't told apart. Wavenumbers are with the slab held still, so by the reduced mass the stretch of a bond to one of its atoms is too low, by up to about half where that atom is much the lighter.", "search": "The learned potential PET-MAD relaxed 112 starts, which were made by docking it at random sites. It then tried 96 changes to the lowest. Another learned potential relaxed 144 more starts. DFT relaxed 2 of the proposed structures.", "known_errors": ["Against 9 binding energies of H, O and small molecules on Ru, Rh and Ir, derived from measurements, the mean absolute error was 0.33 eV (29% of the mean size) in rev-vdW-DF2, 0.49 (43%) in r²SCAN+rVV10, 0.33 (29%) in optB88-vdW and 0.29 (25%) in RPBE. In rev-vdW-DF2, all of them were too strong. RPBE's error is mostly that of NH₃ and two alkanes, which it binds too weakly or not at all. In rev-vdW-DF2, 7 differences between them of over 0.2 eV (0.61 on average) were 25% off, and 100% had the right sign. So rev-vdW-DF2 missed our pass mark (0.2 eV and 25%, with differences under 50% off and 85% right in sign). Trends between faces are barely tested. No measured case had a halogen, a precursor or a large ligand, or was on Mo or a compound.", "No measured case had B, Si, P, a bare cluster or a C–C scission, and the error in an energy of formation grows with each atom.", "A random 75 early fragments were searched again, about three times as hard and from another seed. In rev-vdW-DF2 that found a state over 0.1 eV lower (3% of a mean formation energy) in 6 of them, by at most 0.8 eV. The larger ones among them had had about 50 to 65 starts on PET-MAD, where later ones have 112."], "first_starts_that_became_something_else_on_PET-MAD": {"cyclo[C(C(C)(O))C(O)C]*": 8, "CCCC(C)O* + O*": 5, "cyclo[C(O)CC(O)CC]*": 3, "CC(C)O* + CCO*": 1, "others": 1}, "formation_energy_eV": {"reaction": "5 CH4(g) + 2 H2O(g) → CC(O)CC(C)O* + 12 H2(g)", "rev-vdW-DF2": 4.35, "r²SCAN+rVV10": 4.99, "optB88-vdW": 4.47, "RPBE": 6.86, "range": "2.51 eV, 49% of their mean size (0.64 eV without RPBE)", "signs": "agree"}, "in_rev-vdW-DF2": {"bonded": "C to 3 Mo (×2); C to 2 Mo (×2); O to 2 Mo (×2); C to 4 Mo", "bonds_to_the_slab_Å": {"C1–Mo(s)": [1.96, 2.19, 2.54], "C2–Mo(s)": [2.53, 2.61], "O3–Mo(s)": [2.17, 2.21], "C4–Mo(s)": [2.19, 2.34], "C5–Mo(s)": [2.37, 2.52, 2.64], "C6–Mo(s)": [2.12, 2.14, 2.25, 2.34], "O7–Mo(s)": [2.13, 2.18]}, "own_bonds_Å": {"C1–C2": 1.4, "C2–O3": 1.37, "C2–C4": 1.46, "C4–C5": 1.42, "C5–C6": 1.43, "C5–O7": 1.4}, "bader_charge_e": -3.32, "bader_charges_e": {"C1": -0.74, "C2": 0.45, "O3": -1.09, "C4": -0.38, "C5": 0.38, "C6": -0.88, "O7": -1.05}, "work_function_eV": {"clean": 4.45, "with_it": 4.74}, "d_band_centre_of_the_bonded_atoms_when_clean_eV": -0.2, "largest_move_of_a_slab_atom_Å": 0.17, "wavenumbers_cm-1": "185 270 292 315 324 368 379 405 414 429 483 544 590 616 780 831 916 1096 1194 1342 1376", "poses_and_their_eV_above_it_on_the_structures_mesh": [["C to 3 Mo (×2); C to 2 Mo (×2); O to 2 Mo (×2); C to 4 Mo", 0.0], ["C to 4 Mo (×2); C to 3 Mo (×2); O to 2 Mo (×2); C to 2 Mo", 0.02]], "structure_Å": "C1 0.00 0.00 0.41; C2 0.02 -1.28 0.96; O3 -1.04 -1.95 1.51; C4 1.36 -1.81 0.72; C5 1.77 -3.15 0.94; C6 2.88 -3.62 0.16; O7 0.92 -4.08 1.53; Mo(s) -0.61 -0.96 -1.47; Mo(s) 0.34 1.60 -0.66; Mo(s) 2.31 -0.34 -0.60; Mo(s) -0.69 -3.65 0.13; Mo(s) -2.68 -1.78 0.10; Mo(s) 1.45 -2.82 -1.38; Mo(s) 1.48 -5.48 0.03; Mo(s) 3.50 -4.79 -1.50; Mo(s) 4.37 -2.32 -0.66"}, "run_times": ["a search for a fragment's poses with the learned potential PET-MAD (73 atoms): 640 s on 16 vCPUs (AMD EPYC).", "relaxations with a learned potential, and not DFT (73 atoms): 15 s on one shared H100.", "rev-vdW-DF2 relaxation of a slab, 3 runs (66 to 73 atoms): 29 to 152 s each on 16 vCPUs (AMD EPYC, Intel Xeon).", "rev-vdW-DF2 single point on a slab, with a search for lower electronic states, 4 runs (66 to 73 atoms): 15 to 620 s each on 16 vCPUs (AMD EPYC, Intel Xeon).", "r²SCAN+rVV10 single point on a slab, with a search for lower electronic states, 2 runs (66 to 73 atoms): 109 to 145 s each on 16 vCPUs (AMD EPYC).", "optB88-vdW single point on a slab, with a search for lower electronic states, 2 runs (66 to 73 atoms): 31 to 88 s each on 16 vCPUs (AMD EPYC, Intel Xeon).", "RPBE single point on a slab, with a search for lower electronic states, 2 runs (66 to 73 atoms): 29 to 129 s each on 16 vCPUs (AMD EPYC, Intel Xeon).", "rev-vdW-DF2 force constants of an adsorbate by finite differences in the DFT code, 2 runs (73 atoms): 350 to 388 s each on 16 vCPUs (AMD EPYC, Intel Xeon)."]}